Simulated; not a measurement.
{"formula": "HfTaW", "space_group": "Imma", "property": "orbital make-up of the electronic states", "method": {"name": "r²SCAN, with Löwdin's projections of the states", "program": "our DFT code", "known_error": "In our tests on 61 crystals, our DFT code and VASP agreed within 0.05 eV on a centre and 1 point on a share nine times in ten, but another choice of orbitals often changes a share by 10 to 60% of itself, and typically moves a centre by 0.1 eV, or by 0.3 for an early metal's d and 0.7 for a metal's p."}, "notes": ["Our DFT code projects the states on free atoms' orbitals, made orthogonal by Löwdin's method, and our own script averages over energy, so counts and shares are approximate.", "A shell's centre is the mean energy of the middle 80% of its filled states, over all its element's atoms, and its marks are the means around their 10% and 90% points. Its count includes its share of the bonds, so a formally empty shell has one too.", "Energies are from the Fermi level, and states are counted down to −17 eV. A shell may have gaps between its marks, so its centre is a mean and needn't be a level. Weight in a distant band can pull a mark far out, and the centre too.", "Densities of states are of both spins, and are converged to about 5%, except beside narrow peaks and in dips. Those at the Fermi level are averaged over about 0.1 eV, so beside a steep edge they take in its tail.", "The rest of the states lies in shells that aren't named, such as most elements' outer s, or in no orbital, as between the atoms. Most metals' empty p shells aren't projected on, so their neighbours' counts and shares take in part of that weight.", "These states are calculated without spin–orbit coupling, which would split Hf 5d, Ta 5d and W 5d."], "values": {"filled_shells": {"Hf 5d": {"electrons_per_atom": 2.9, "centre_eV": -1.25, "lower_mark_eV": -3.7, "upper_mark_eV": -0.1}, "Ta 5d": {"electrons_per_atom": 4.1, "centre_eV": -1.67, "lower_mark_eV": -3.8, "upper_mark_eV": -0.3}, "W 5d": {"electrons_per_atom": 5.0, "centre_eV": -1.81, "lower_mark_eV": -3.8, "upper_mark_eV": -0.5}}, "states_at_the_fermi_level_per_eV_per_atom": 1.15, "mean_states_per_eV_per_atom_in_ranges_from_the_fermi_level": {"−1.5 to 0 eV": 1.54, "−0.3 to 0 eV": 1.72, "0 to 0.3 eV": 0.63, "0 to 1.5 eV": 0.41}, "shares_at_the_fermi_level_percent": {"Hf 5d": 43, "Ta 5d": 27, "W 5d": 16, "the rest": 15}, "states_at_the_fermi_level_per_eV_per_atom_of_its_element": {"Hf 5d": 1.48, "Ta 5d": 0.93, "W 5d": 0.54}}, "structure": {"cell": {"a": 5.351, "b": 5.551, "c": 7.654}, "sites": [["Hf", "4e", 0, 0.25, 0.6238], ["Ta", "4a", 0, 0, 0], ["W", "4c", 0.25, 0.25, 0.25]], "relaxed_in": "r²SCAN", "starting_structure": "a calculated one from the Alexandria database"}, "ground_state": {"method": "r²SCAN", "program": "our DFT code", "energy_above_hull_meV_per_atom": 14, "magnetic_order": "none"}, "notes_on_the_results": {"notes": ["Within 1.5 eV of the Fermi level the density of states, per eV and atom and averaged over about 0.1 eV, is highest (1.89) at −0.35 eV. It stays above half of that from −1.93 to +0.08 eV, which reaches beyond those 1.5 eV. Within 1.5 eV of the Fermi level it is lowest (0.25) at +0.45 eV."]}, "run_times": {"this_property": ["Our DFT code, r²SCAN single point with density of states (6 atoms, 8×8×8 k-mesh, 15×15×15 k-mesh for the density of states): 28 s on 16 vCPUs (AMD EPYC)."]}}